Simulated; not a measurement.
{"conductor": "Mo (bcc)", "boundary": "Σ19 (116)[1-10] symmetric tilt boundary", "disorientation_deg": 26.5, "guest": "Mg", "series": ["The resistance that guests add to the Σ19 (116)[1-10] symmetric tilt boundary of Mo (bcc)", "The resistance that Mg adds to conductors' grain boundaries"], "method": "Landauer transmission at zero bias between two semi-infinite perfect crystals, from plane-wave PAW DFT in our DFT code, in r²SCAN, PBEsol and LAK (the meta-GGA of Lebeda, Aschebrock and Kümmel), all on one structure. The junction's potential comes from a slab of 97 atoms, with about 15 Å or more of each crystal, k-points that span 38 Å or more, a Gaussian smearing of 0.1 eV and no search for lower electronic states. Each crystal's potential comes from a bulk run of its own. The plane waves fade out smoothly around 450 eV in r²SCAN, 300 eV in PBEsol and 570 eV in LAK. The conductance per area, G, is averaged over the electrons' energies at 300 K, with the atoms at rest, and is summed over 1,101 inequivalent k-points in r²SCAN, which the program refined. With G₁ and G₂ the perfect crystals' ballistic conductances, the specific resistance is 1/G − (1/G₁ + 1/G₂)/2, a formula that takes the arriving electrons' directions to be randomised. 1 fΩ m² is 10⁻¹⁵ Ω m². Those sizes and methods are of the cell with 3.27 guests per nm². The clean boundary has the same cutoffs, in its own repeat.", "structure_found_by": "The clean boundary is flat, ordered and at 0 K. 2,052 trials on interatomic potentials, ranked by the learned potential PET-MAD, proposed its forms. r²SCAN relaxed the best in a periodic bicrystal, whose boundaries are about 14 Å apart, and this is the lowest that ended soundly, or the simplest that ties with it. It was then set between two perfect crystals at r²SCAN's lattice, which were held at the offset of that bicrystal's grains, and r²SCAN relaxed the 20 Å between them again, in a slab with about 7 Å or more of each. At 1.63 guests per nm², a learned potential proposed the guest's sites, r²SCAN relaxed 7 of them, and the lowest sound one was taken. Each denser cell starts from that site in a smaller repeat, with no new search, so it needn't be the lowest form at its coverage, and whether it would form wasn't calculated. Every cell was relaxed as a bicrystal with guests at one of its two boundaries, whose grains could part and slide, and then between perfect crystals as the clean one was. The guests are an ordered array, and not a random one. The dilute guest had no moment over 0.1 μB, so no cell has spin.", "tests": "On 15 ordered grain boundaries in 11 conductors, 25 Å of each crystal in the slab changed the resistance by at most 0.5%. Relaxing a region about 10 Å thicker around each of those boundaries changed its resistance by at most 2%. As a second code, SIESTA with TBtrans repeated 200 of our smaller ordered boundaries in PBEsol, on the same structures and by the same formula. Of those, 95 had a guest, and 183 were drawn at random. It gave no result on 2 more. Our DFT code's whole resistance differed from SIESTA's by a median 1.3%, and by at most 20%. In seven null tests, in which the guest was the host's own atom in a shaken supercell, the resistance came within 1.5% of the clean boundary's, and our margin for a real change is twice that. Without the refined run, what the guests add in the main method moved by a median 0.2% of the clean boundary's resistance, and by at most 3%, in 51 cells of 19 cases. A null test at copper's coherent twin was then 3.6% off, so without that run the margin is 7% at a boundary that reflects under a tenth.", "lab_check": "We found no usable measurement of what a known amount of an impurity adds to a boundary's resistance. On elemental metals' clean boundaries this method missed its lab check, as in earlier studies, since real polycrystals resisted up to several times as much.", "the_dilute_site": {"about": "In r²SCAN, PBEsol and RPBE, on r²SCAN's structures, scaled to each method's lattice, at a fixed length and at 0 K. A negative energy favours the boundary over the guest's lowest site in the bulk. In 20 tests, twice the area moved such an energy by about 0.04 eV on average (3 to 6% of the mean size), and by 0.2 eV at most. The lab check above isn't of these energies.", "sort": "in place of Mo", "distance_from_the_boundary's_plane_A": 0.57, "segregation_energy_eV": {"r²SCAN": -0.99, "PBEsol": -0.96, "RPBE": -0.94}}, "by_coverage": [{"guests_per_nm2": 1.63, "guests'_spacing_along_their_rows_and_between_those_A": [8.2, 7.5], "doubts": ["Some of these results are doubtful; see the notes after them."], "results": {"r²SCAN": {"specific_resistance_fOhm_m2": 0.882, "conductance_per_fOhm_m2": 0.5909, "perfect_crystal's_ballistic_conductance_per_fOhm_m2": 1.23, "percent_of_channels_reflected": 52.1, "program's_estimate_of_the_k_sum's_error_in_the_conductance_percent": 0.8}, "PBEsol": {"specific_resistance_fOhm_m2": 0.861, "conductance_per_fOhm_m2": 0.6067, "perfect_crystal's_ballistic_conductance_per_fOhm_m2": 1.27, "percent_of_channels_reflected": 52.3, "program's_estimate_of_the_k_sum's_error_in_the_conductance_percent": 0.9}, "LAK": {"specific_resistance_fOhm_m2": 0.91, "conductance_per_fOhm_m2": 0.5713, "perfect_crystal's_ballistic_conductance_per_fOhm_m2": 1.19, "percent_of_channels_reflected": 52.0, "program's_estimate_of_the_k_sum's_error_in_the_conductance_percent": 0.8}}, "clean_boundary's_specific_resistance_fOhm_m2": {"r²SCAN": 0.851, "PBEsol": 0.82, "LAK": 0.897}, "added_resistance_fOhm_m2": {"r²SCAN": 0.031, "PBEsol": 0.042, "LAK": 0.013}, "added_as_percent_of_the_clean": {"r²SCAN": 4, "PBEsol": 5, "LAK": 1}, "agreement": "The change is within our margin of 3% in some of the methods.", "in_r²SCAN": {"guest's_neighbours_within_1.25_times_its_shortest_bonds_A": {"Mo": [2.72, 2.91, 2.92, 3.05, 3.05, 3.11, 3.11, 3.15, 3.15, 3.3, 3.4, 3.4, 3.4, 3.48, 3.48]}, "widening_over_the_clean_boundary_A": 0.02, "grains'_slide_from_the_start_A": 0.03, "largest_change_in_a_distance_under_3.5_A_from_the_start_A": 0.02, "guest's_Bader_charge_e": 1.56}, "notes_on_the_results": {"doubts": ["In r²SCAN and PBEsol and LAK this cell or the clean one lacks the second, refined self-consistent run, so their difference is less sure."]}}, {"guests_per_nm2": 3.27, "guests'_spacing_along_their_rows_and_between_those_A": [4.5, 6.9], "doubts": ["Some of these results are doubtful; see the notes after them."], "results": {"r²SCAN": {"specific_resistance_fOhm_m2": 0.87, "conductance_per_fOhm_m2": 0.5961, "perfect_crystal's_ballistic_conductance_per_fOhm_m2": 1.24, "percent_of_channels_reflected": 51.8, "program's_estimate_of_the_k_sum's_error_in_the_conductance_percent": 0.8}, "PBEsol": {"specific_resistance_fOhm_m2": 0.859, "conductance_per_fOhm_m2": 0.6082, "perfect_crystal's_ballistic_conductance_per_fOhm_m2": 1.27, "percent_of_channels_reflected": 52.2, "program's_estimate_of_the_k_sum's_error_in_the_conductance_percent": 0.7}, "LAK": {"specific_resistance_fOhm_m2": 0.887, "conductance_per_fOhm_m2": 0.5797, "perfect_crystal's_ballistic_conductance_per_fOhm_m2": 1.19, "percent_of_channels_reflected": 51.4, "program's_estimate_of_the_k_sum's_error_in_the_conductance_percent": 0.8}}, "clean_boundary's_specific_resistance_fOhm_m2": {"r²SCAN": 0.851, "PBEsol": 0.82, "LAK": 0.897}, "added_resistance_fOhm_m2": {"r²SCAN": 0.019, "PBEsol": 0.039, "LAK": -0.009}, "added_as_percent_of_the_clean": {"r²SCAN": 2, "PBEsol": 5, "LAK": -1}, "agreement": "The change is within our margin of 3% in some of the methods.", "in_r²SCAN": {"guest's_neighbours_within_1.25_times_its_shortest_bonds_A": {"Mo": [2.74, 2.92, 2.92, 3.07, 3.07, 3.13, 3.13, 3.14, 3.14, 3.34, 3.36, 3.42, 3.42, 3.45, 3.45]}, "widening_over_the_clean_boundary_A": 0.04, "grains'_slide_from_the_start_A": 0.1, "largest_change_in_a_distance_under_3.5_A_from_the_start_A": 0.08, "guest's_Bader_charge_e": 1.56}, "notes_on_the_results": {"doubts": ["In r²SCAN and PBEsol and LAK this cell or the clean one lacks the second, refined self-consistent run, so their difference is less sure."]}}], "the_boundary": {"about": "In r²SCAN, for the clean boundary in the periodic bicrystal. A bond joins atoms within 3.8 Å. An atom is disturbed if its neighbours lie, as a root mean square, over a tenth of the shortest bond from their places in either grain.", "lattice_constants_A": [3.151, 3.151, 3.151], "energy_J_m2": 2.155, "excess_volume_A3_per_A2": 0.3, "repeat's_area_A2": 30.6, "the_boundary's_plane_is": "no mirror or glide plane", "disturbed_atoms_per_nm2": 32.7, "net_bonds_missing_per_nm2": 13.1, "shortest_distances_A": {"bicrystal": {"Mo–Mo": 2.55}, "bulk": {"Mo–Mo": 2.73}}}, "structure_at_3.27_guests_per_nm2": {"guest's_place_among_the_atoms_between_counted_from_0": 21, "repeat_in_the_plane_A": [[4.4559, 0.0, 0.0], [0.0, 6.867, 0.0]], "lower_crystal": {"fills_the_heights_below_A": 4.003, "vectors_A": [[-4.4559, 0.0, 0.0], [0.0, -6.867, 0.0], [2.2279, 2.1685, 0.5111]], "atoms_A": [["Mo", 3.343, 3.538, 6.814]]}, "atoms_between_A": [["Mo", 1.115, 6.43, 4.26], ["Mo", 3.343, 1.734, 4.768], ["Mo", 1.115, 3.903, 5.284], ["Mo", 3.343, 6.071, 5.798], ["Mo", 1.115, 1.371, 6.301], ["Mo", 3.343, 3.536, 6.816], ["Mo", 1.115, 5.708, 7.321], ["Mo", 3.343, 1.0, 7.849], ["Mo", 1.115, 3.176, 8.354], ["Mo", 3.343, 5.346, 8.86], ["Mo", 1.115, 0.648, 9.375], ["Mo", 3.343, 2.819, 9.886], ["Mo", 1.115, 5.006, 10.353], ["Mo", 3.343, 0.289, 10.947], ["Mo", 1.115, 2.439, 11.415], ["Mo", 3.343, 4.651, 11.883], ["Mo", 1.115, 6.834, 12.474], ["Mo", 3.342, 2.037, 12.951], ["Mo", 1.114, 4.304, 13.276], ["Mo", 3.342, 3.799, 14.653], ["Mo", 1.114, 1.785, 14.658], ["Mg", 3.342, 6.535, 14.666], ["Mo", 1.114, 4.321, 16.028], ["Mo", 3.342, 2.049, 16.364], ["Mo", 1.114, 6.842, 16.844], ["Mo", 3.342, 4.663, 17.427], ["Mo", 1.114, 2.452, 17.898], ["Mo", 3.342, 0.301, 18.363], ["Mo", 1.114, 5.016, 18.957], ["Mo", 3.342, 2.831, 19.427], ["Mo", 1.114, 0.664, 19.938], ["Mo", 3.342, 5.358, 20.455], ["Mo", 1.114, 3.188, 20.958], ["Mo", 3.342, 1.014, 21.46], ["Mo", 1.114, 5.721, 21.994], ["Mo", 3.342, 3.55, 22.495], ["Mo", 1.114, 1.385, 23.011], ["Mo", 3.342, 6.085, 23.52], ["Mo", 1.114, 3.91, 24.027]], "upper_crystal": {"fills_the_heights_above_A": 24.287, "vectors_A": [[4.4559, 0.0, 0.0], [0.0, 6.867, 0.0], [-2.2279, -2.1685, 0.5111]], "atoms_A": [["Mo", 1.114, 3.189, 20.964]]}}, "run_times": ["r²SCAN relaxation between two leads, in our DFT code (67 atoms): 13 s on one H200.", "r²SCAN relaxation of a bicrystal and its third vector, in our DFT code, 2 runs (108 atoms): 139 to 262 s each on 32 vCPUs (AMD EPYC, Intel Xeon).", "r²SCAN relaxation between two leads, in our DFT code, 2 runs (67 to 134 atoms): 116 to 281 s each on 32 vCPUs (AMD EPYC, Intel Xeon).", "r²SCAN transmission in our DFT code, 3 runs (97 to 194 atoms): 1,720 to 2,936 s each on 32 vCPUs (AMD EPYC, Intel Xeon).", "PBEsol transmission in our DFT code, 2 runs (97 to 194 atoms): 2,293 to 3,705 s each on 32 vCPUs (AMD EPYC, Intel Xeon).", "LAK transmission in our DFT code, 3 runs (97 to 194 atoms): 1,988 to 6,629 s each on 32 vCPUs (AMD EPYC, Intel Xeon).", "PBEsol transmission in our DFT code (97 atoms): 62 s on one H100.", "r²SCAN relaxation of a bicrystal and its third vector, in our DFT code, 2 runs (54 atoms): 66 to 99 s each on 16 vCPUs (AMD EPYC)."]}